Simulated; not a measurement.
{"formula": "Ba2AuScO6", "space_group": "Fm-3m", "property": "electronic permittivity and Born charges", "method": {"name": "HSE06 perturbation theory, with the ions held, on the structure from r²SCAN", "program": "dft", "known_error": "In our tests of HSE06 on 19 crystals without moments, the electronic permittivity was typically 2% from the measured one, and at worst 35% too low."}, "notes": ["The indices and the reflectance, at normal incidence, hold well below the gap and above the vibrations, and the polarisability is by Clausius and Mossotti's relation.", "Tensors have x along a and y in the plane of a and b, and a Born tensor is that of the atom at its site's listed position, with a row for each direction of the field.", "The structure's stability wasn't tested in HSE06.", "The values leave out spin–orbit coupling.", "The remaining notes are on the crystal's structure and ground state.", "In our tests on compounds of Rh, Ir, Pd, Pt or Au with oxygen or a halogen, the gap in r²SCAN was typically 30 to 50% narrower than HSE06's, which may itself be too wide."], "values": {"electronic_permittivity": 5.36, "refractive_index": 2.31, "principal_refractive_indices": [2.315, 2.315, 2.315], "birefringence": 0.0, "reflectance_below_the_gap": 0.157, "electronic_polarisability_Å3_per_formula_unit": 19.4, "electronic_permittivity_tensor": [[5.36, 0, 0], [0, 5.36, 0], [0, 0, 5.36]], "born_charges_e": [{"site": "Ba", "mean": 2.73}, {"site": "Au", "mean": 3.48}, {"site": "Sc", "mean": 6.05}, {"site": "O", "mean": -2.5, "tensor": [[-4.41, 0, 0], [0, -1.54, 0], [0, 0, -1.54]]}]}, "structure": {"cell": {"a": 8.189}, "sites": [["Ba", "8c", 0.25, 0.25, 0.25], ["Au", "4a", 0, 0, 0], ["Sc", "4b", 0.5, 0.5, 0.5], ["O", "24e", 0.2449, 0, 0]], "relaxed_in": "r²SCAN", "starting_structure": "a calculated one from the Open Quantum Materials Database"}, "ground_state": {"method": "r²SCAN", "program": "dft", "energy_above_hull_meV_per_atom": 1, "magnetic_order": "none"}, "run_times": {"this_property": ["HSE06 single point (10 atoms, 3×3×3 k-mesh): 7 s on 16 vCPUs (Intel Xeon).", "HSE06 DFPT permittivity and Born charges with their ground state (10 atoms, 3×3×3 k-mesh, further k-points of its own for the field's response): 75 s on 16 vCPUs (Intel Xeon).", "Together these used 22 vCPU-minutes."]}}